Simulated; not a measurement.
{"formula": "Sc6Ni2Te", "space_group": "Immm", "property": "relaxed structure and formation energy", "method": {"name": "r²SCAN", "program": "dft", "known_error": "On alloys and other crystals with few anions or none in our tests, it missed measured formation enthalpies by 0.05 eV per atom and volumes by 1.5% on average. Its competing phases and elements may have used any of our builds. Put on one zero, their energies agreed within 0.13 meV per atom in nine of ten, but about one magnetic run in fifty ended in another state."}, "notes": ["A learned potential took the relaxation's first steps, and DFT finished it. No distortion of lower symmetry was looked for, except any that an order of spins or orbitals brings, so the crystal may be unstable against one.", "The values with spin–orbit coupling rest on a further run, with no atom moved and the spins started along c. All the others leave it out.", "The hull is built from a list of measured and predicted phases of these elements, in the same method. Most of those were relaxed by a learned potential and then loosely by DFT, which in a few left the potential's cell as it was.", "In our tests the cohesive energies of 22 transition metals missed by 0.4 eV per atom on average, and a compound carries its elements' errors in proportion.", "The states at the Fermi level are averaged over about 0.1 eV.", "A label such as Sc1 counts that element's sites, in the structure's order.", "The formation energy is relative to hcp Sc (ferromagnetic in r²SCAN, unlike the real metal; the moments lower that metal by about 40 meV per Sc atom), ferromagnetic fcc Ni and trigonal Te.", "Our list of phases has no other structure of this formula, so none was compared."], "caution": "Some of these results are doubtful; see the notes after them.", "values": {"formation_energy_eV_per_atom": -0.453, "energy_above_hull_meV_per_atom": 87, "cohesive_energy_eV_per_atom": 4.42, "band_gap_eV": 0.0, "states_at_fermi_level_per_eV_per_atom": 0.66, "unenhanced_sommerfeld_coefficient_mJ_per_K2_per_mol_of_atoms": 1.55, "density_g_per_cm3": 4.56, "volume_Å3_per_atom": 20.85, "magnetic_order": "ferromagnetic", "kind_of_order_is_decided_in_this_method": false, "net_moment_μB_per_formula_unit": 0.5, "formation_energy_with_spin_orbit_eV_per_atom": -0.451, "band_gap_with_spin_orbit_eV": 0.0, "states_at_fermi_level_with_spin_orbit_per_eV_per_atom": 0.66, "dimensions_of_bonding": 3, "is_polar": false, "nearest_neighbours_Å": {"Ni–Ni": 2.48, "Sc–Ni": 2.48, "Sc–Te": 2.89}, "neighbours": {"Sc1": "2 Ni at 2.48 and 2.93 Å, 2 Te at 2.89 and 3.29 Å and 8 Sc at 3.11 to 3.45 Å", "Sc2": "3 Ni (1 at 2.51 and 2 at 2.69 Å), 10 Sc at 3.11 to 3.50 Å and 1 Te at 3.13 Å", "Sc3": "3 Ni (2 at 2.69 and 1 at 3.07 Å, the nearest two 55° apart), 2 Te at 3.08 and 3.38 Å and 10 Sc at 3.29 to 3.50 Å", "Ni1": "8 Sc (2 at 2.48, 4 at 2.69 and 2 at 3.07 Å), 1 Ni at 2.56 Å and 1 Te at 3.26 Å", "Ni2": "1 Ni at 2.48 Å and 8 Sc (2 at 2.51, 4 at 2.69 and 2 at 2.93 Å)", "Te1": "12 Sc (4 at 3.13, 4 at 3.29 and 4 at 3.38 Å) [TeSc₁₂ icosahedron]", "Te2": "8 Sc (4 at 2.89 and 4 at 3.08 Å) and 2 Ni at 3.26 Å [distorted TeSc₈ cube]"}, "lowest_mixture_of_other_formulas": [{"formula": "Sc2Ni", "space_group": "Pnma", "share_of_atoms": 0.5, "formation_energy_eV_per_atom": -0.337, "structure_is_by_analogy": true}, {"formula": "Sc6NiTe2", "space_group": "P-62m", "share_of_atoms": 0.5, "formation_energy_eV_per_atom": -0.743, "structure_is_from": "the Materials Project"}], "energy_above_that_mixture_meV_per_atom": 87}, "structure": {"cell": {"a": 8.686, "b": 9.092, "c": 9.503}, "sites": [["Sc", "8l", 0, 0.2834, 0.2229], ["Sc", "8m", 0.1939, 0, 0.1743], ["Sc", "8n", 0.3003, 0.3193, 0], ["Ni", "4g", 0, 0.1411, 0], ["Ni", "4i", 0, 0, 0.3696], ["Te", "2b", 0, 0.5, 0.5], ["Te", "2d", 0.5, 0, 0.5]], "relaxed_in": "r²SCAN", "before_relaxation": {"source": "a calculated one from the Alexandria database", "space_group": "Immm", "cell": {"a": 8.669, "b": 9.048, "c": 9.629}, "sites": [["Sc", "8l", 0, 0.2881, 0.2281], ["Sc", "8m", 0.1917, 0, 0.174], ["Sc", "8n", 0.298, 0.3167, 0], ["Ni", "4g", 0, 0.146, 0], ["Ni", "4i", 0, 0, 0.3717], ["Te", "2b", 0, 0.5, 0.5], ["Te", "2d", 0.5, 0, 0.5]]}}, "notes_on_the_results": {"notes": ["The magnetic order is undecided, since the lowest states are too close to rank with confidence. DFT often gives a metal weak moments that the real one lacks, so this one's may not be real."]}, "run_times": {"relaxation_and_ground_state": ["The learned potential PET-OMat, first guess at the structure, which DFT may not use (18 atoms): 17 s on 4 vCPUs (Intel Xeon).", "r²SCAN single point, 2 runs (18 atoms): 37 s (5×5×5 k-mesh, light settings) and 78 s (3×3×3 k-mesh, spin-polarised) on 4 vCPUs (Intel Xeon).", "r²SCAN single point, 12 runs: from 16 s (18 atoms, 256 k-points) to 2.6 min (36 atoms, 64 k-points, spin-polarised, light settings) on 16 vCPUs, summing to 13 min.", "r²SCAN relaxation, 2 runs (18 atoms): 8 s (96 k-points, 5 steps) and 92 s (108 k-points, spin-polarised, 6 steps) on 16 vCPUs.", "r²SCAN single point with band energies (18 atoms, 256 k-points, bands at 102 k-points, spin-polarised): 84 s on 16 vCPUs (Intel Xeon).", "r²SCAN single point with density of states (18 atoms, 4×4×4 k-mesh, 8×8×8 k-mesh for the density of states, spin-polarised): 41 s on 16 vCPUs (Intel Xeon).", "r²SCAN+SOC single point with density of states (18 atoms, 4×4×4 k-mesh, 8×8×8 k-mesh for the density of states): 67 s on 16 vCPUs (AMD EPYC).", "Together these used 4.8 vCPU-hours."]}}